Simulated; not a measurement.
{"formula": "Gd5Y3O12", "space_group": "I2_12_12_1", "property": "Bader charges", "method": {"name": "r²SCAN, with Bader's analysis of the density", "program": "our DFT code", "known_error": "In our tests on over 100 crystals, our DFT code's and VASP's mean charges of an element differed by 0.01 e in the median, and by about 0.3 e at most, in perchlorates, where our DFT code's match a calculation with all the electrons."}, "notes": ["A Bader charge is not an oxidation state: in a salt it's usually smaller, and in an alloy it also counts how the atoms share the space.", "Our own script averages the atoms' charges, and gives any maximum of the density on a bond between two like atoms of a non-metal or metalloid to those atoms.", "The remaining notes are on the crystal's structure and ground state.", "The gap in r²SCAN is typically 20 to 30% too narrow, by our tests.", "r²SCAN can choose the wrong magnetic order, or give one to a crystal that really has none."], "caution": "The crystal's structure or ground state is in some doubt; see the notes after the results.", "structure": {"cell": {"a": 10.723, "b": 10.728, "c": 10.736}, "sites": [["Gd", "4a", 0.0322, 0, 0.25], ["Gd", "4b", 0.25, 0.4686, 0], ["Gd", "4b", 0.25, 0.9676, 0], ["Gd", "4c", 0, 0.25, 0.0316], ["Gd", "4c", 0, 0.25, 0.5331], ["Y", "4a", 0.5329, 0, 0.25], ["Y", "8d", 0.2488, 0.2498, 0.7507], ["O", "8d", 0.1088, 0.3497, 0.8779], ["O", "8d", 0.1113, 0.1528, 0.3788], ["O", "8d", 0.1195, 0.1092, 0.6536], ["O", "8d", 0.1216, 0.3893, 0.1522], ["O", "8d", 0.1518, 0.3792, 0.6122], ["O", "8d", 0.1525, 0.1214, 0.1103]], "relaxed_in": "r²SCAN", "starting_structure": "a calculated one from the Materials Project"}, "values": {"mean_charges_e": {"Gd": 2.12, "Y": 2.22, "O": -1.44}, "mean_basin_volumes_Å3": {"Gd": 15.3, "Y": 13.0, "O": 16.1}}, "ground_state": {"method": "r²SCAN", "program": "our DFT code", "energy_above_hull_meV_per_atom": 0, "magnetic_order": "ferrimagnetic", "kind_of_order_is_decided_in_this_method": false}, "notes_on_the_results": {"notes": ["The remaining notes are on the crystal's structure and ground state.", "The magnetic order is undecided, since the lowest states are too close to rank with confidence."]}, "run_times": {"this_property": ["Our DFT code, r²SCAN single point with Bader charges (40 atoms, 72 k-points, spin-polarised): 2.5 min on 16 vCPUs (AMD EPYC)."]}}